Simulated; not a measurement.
{"formula": "Ni2MnGa", "space_group": "Fm-3m", "property": "relaxed structure and ground state", "method": {"name": "PBE0", "program": "dft", "in_general": "The crystal is relaxed with density functional theory in a plane-wave PAW code, using PBE0, a hybrid functional with a quarter of exact exchange, with spin. DFT starts from a learned potential's guess (PET-MAD or PET-OMat) where that lies near the starting structure, and from the starting structure too where the guess goes far. A few collinear magnetic orders are tried wherever a moment survives, and the relaxation keeps the starting symmetry unless such an order lowers it. All this is at 0 K, for perfectly ordered crystals, without zero-point energy, spin–orbit coupling, a Hubbard U or long-range dispersion forces. Here r²SCAN relaxes each crystal first and searches its magnetic orders. PBE0 then relaxes it again on a coarser k-mesh, and its energy is corrected to the usual mesh by the change that r²SCAN shows between the two. In HSE06, where we tested it, that leaves an error of about 2 meV per atom in an insulator, and up to 20 in a metal. Where both functionals give a crystal no moments and a gap of over 0.15 eV, and r²SCAN shows that the coarser mesh displaces its structure, that is corrected in the same way.", "caveats": ["Elemental Ni's magnetic order and energy are in doubt, since its d orbitals have several states. In our tests in HSE06, a ferromagnet of lower symmetry lay 0.05 eV per atom below the cubic one that was compared.", "In a magnetic alloy or element, PBE0 has several states of the d orbitals, and one of lower symmetry may lie below this one. In our tests in HSE06 one did in four of eight such metals, by 0.04 to 0.21 eV per atom. Opposed spins can themselves lower the symmetry and reach such a state, so the difference between the two orders may be off by as much."]}, "notes": ["In a magnetic alloy or element, PBE0 has several states of the d orbitals, and one of lower symmetry may lie below this one. In our tests in HSE06 one did in four of eight such metals, by 0.04 to 0.21 eV per atom. Opposed spins can themselves lower the symmetry and reach such a state, so the difference between the two orders may be off by as much.", "PBE0 began from r²SCAN's result, and ran on a coarser k-mesh. Its energy is corrected to the usual mesh by the change that r²SCAN shows between the two, which in a metal leaves it uncertain by 5 to 20 meV per atom.", "Elemental Ni's magnetic order and energy are in doubt, since its d orbitals have several states. In our tests in HSE06, a ferromagnet of lower symmetry lay 0.05 eV per atom below the cubic one that was compared."], "structure": {"cell": {"a": 5.859}, "sites": [["Ni", "8c", 0.25, 0.25, 0.25], ["Mn", "4a", 0, 0, 0], ["Ga", "4b", 0.5, 0.5, 0.5]], "relaxed_in": "PBE0", "starting_structure": "a calculated one from the Materials Project", "before_relaxation": {"space_group": "Fm-3m", "cell": {"a": 5.768}, "sites": [["Ni", "8c", 0.25, 0.25, 0.25], ["Mn", "4a", 0, 0, 0], ["Ga", "4b", 0.5, 0.5, 0.5]]}}, "values": {"volume_Å3_per_atom": 12.57, "density_g_per_cm3": 7.99, "formation_energy_eV_per_atom": -0.487, "band_gap_eV": 0.0, "magnetic_order": "ferromagnetic", "net_spin_moment_μB_per_formula_unit": 6.0, "largest_atomic_spin_moment_μB": 4.04}, "notes_on_the_results": {"notes": ["Relaxed Ni₂MnGa: space group Fm-3m, 4 atoms in the primitive cell, 12.57 Å³ per atom, 7.99 g/cm³", "Neighbours: Ni has 4 Ga at 2.54 Å, 4 Mn at 2.54 Å and 6 Ni at 2.93 Å. Mn has 8 Ni at 2.54 Å and 6 Ga at 2.93 Å. Ga has 8 Ni at 2.54 Å and 6 Mn at 2.93 Å.", "Formation energy: −0.487 eV per atom, from fcc Ni (space group Fm-3m, antiferromagnetic in the lowest state that our search found in PBE0, unlike the real metal), antiferromagnetic δ-Mn (space group Im-3m, not its usual form) and α-Ga (space group Cmce).", "Magnetism: ferromagnetic, with a net moment of 6.00 μB per formula unit (μ₀M = 1.391 T). The moments within atomic spheres, whose radii are about 0.4 of each atom's shortest bond and so grow with it, are Ni 1.01, Mn 4.04 μB. r²SCAN searched the magnetic orders from six collinear starts, and its best with opposed spins was then relaxed in PBE0 too. In PBE0 that lies 128 meV per Ni or Mn atom above parallel spins, give or take 27 on these k-meshes. In r²SCAN itself, the best order with opposed spins lies 40 meV per Ni or Mn atom above parallel spins.", "r²SCAN had relaxed the crystal to 12.00 Å³ per atom.", "Band gap (PBE0): none, so it is a metal."]}, "run_times": {"this_calculation": ["r²SCAN single point, 13 runs (spin-polarised): from 6 s (4 atoms, 9×9×9 k-mesh, light settings) to 71 s (8 atoms, 864 k-points) on 4 vCPUs, summing to 5.0 min.", "r²SCAN single point, 2 runs (16 atoms, spin-polarised): 20 s (256 k-points, light settings) and 56 s (432 k-points) on 16 vCPUs.", "r²SCAN relaxation (4 atoms, 9×9×9 k-mesh, spin-polarised, 4 steps): 34 s on 4 vCPUs (Intel Xeon).", "r²SCAN relaxation, 3 runs (spin-polarised): from 14 s (4 atoms, 16×16×16 k-mesh, 4 steps) to 91 s (16 atoms, 256 k-points, 5 steps) on 16 vCPUs, summing to 2.5 min.", "PBE0 single point, 4 runs (spin-polarised): from 2.7 min (4 atoms, 8×8×8 k-mesh) to 8.0 min (8 atoms, 256 k-points) on 16 vCPUs, summing to 19 min.", "PBE0 relaxation, 2 runs (spin-polarised, 5 steps): 5.5 min (4 atoms, 8×8×8 k-mesh) and 20 min (8 atoms, 256 k-points) on 16 vCPUs (AMD EPYC).", "Together these used 13 vCPU-hours."]}}